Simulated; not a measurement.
{"material": "ZrO2 with Ca on 6.25% of the cation sites and compensating vacancies on 3.12% of the O sites, stress-free", "wanted": "its permittivity, stiffness and piezoelectric constants", "series": ["Fluorite oxides with 2 Ca on cation sites and 2 anion vacancies, in a cell of 32 formula units, stress-free: the host changes", "ZrO2 with 2 X on cation sites and 2 anion vacancies, in a cell of 32 formula units, stress-free: the element X changes", "ZrO2 with n Ca on cation sites and n anion vacancies, in a cell of 32 formula units, stress-free: the number n changes"], "method": "Plane-wave PAW DFT in our DFT code, at 0 K, in a neutral periodic cell of 32 formula units, Zr30Ca2O62, with a smooth cutoff centred at 570 eV (510 in HSE06). Structures were searched with the learned potential PET-MAD, and relaxed on the forces of r²SCAN+rVV10. The cations are in one fixed quasi-random arrangement. Vacancies and guest anions are on the lowest sites that a search of each stress-free phase found. The search for the tetragonal phase leans against forms in which Hf and Zr lose their eighth bond, so such a form can lie lower. The cell's edges are relaxed and its angles held, but for the monoclinic one. Values in r²SCAN, PBEsol, LDA and HSE06 are each relaxed again in that functional, on its own lattice. Gaps are between the last filled and the first empty level on four k-points that include Γ, after a search for lower electronic states. Optical permittivities and Born charges are by perturbation theory, on k-points that our DFT code refines. The ions' harmonic response, the stiffness and the Berry phases are by finite differences on the k-point (¼, ¼, ¼), and in HSE06 on those four points.", "definitions": "Permittivities are relative and at fixed strain, stiffnesses are at fixed field, and piezoelectric constants are the proper ones. All are those of one domain, with no part from moving walls, hopping defects or a change of phase. Axes 1, 2 and 3 are x, y and z, which lie along or near each cell's a, b and c. In the polar phase a is the long axis, and c points along the polarisation as counted from the fluorite structure. The tetragonal phase has a cell like the fluorite's, and its fourfold axis is that of its largest shift, which is usually a. d33f is along c, with the plane across it clamped. A mean is a third of the trace. The effective polar frequency is that at which one vibration with all the Born charges' strength would give the ions' part of the permittivity. The shifts are means along axis 3, for a field or a strain along it, and linearity is tested only there. Coordinations are Hoppe's effective ones.", "known_errors": ["Mean errors of r²SCAN+rVV10 against measurements at room temperature, with marks that were set beforehand: monoclinic and polar fluorites' static permittivity, 17% on 4 values (mark 25%); bulk yttria-stabilised zirconia's static permittivity, 21% on 4 values (mark 20%) and 44% on 1 change with doping, which misses; doped tetragonal and cubic films' static permittivity, 41% on 6 values (mark 25%), which misses; yttria-stabilised zirconia's optical permittivity, 9% on 1 value (mark 10%).", "For HfO2 and its alloys alone, the sizes were off by these amounts: static permittivity −31 to +145% (8 values).", "For ZrO2 and its alloys alone, the sizes were off by these amounts: static permittivity −11 to +27% (6 values); optical permittivity +9% (1 value).", "Laboratories differ by up to about half on these permittivities. Stiffnesses, piezoelectric constants, strained films and uncompensated vacancies weren't checked against measurements.", "Against denser k-meshes, in one or two doped cells, the semilocal permittivities, stiffnesses and e33 moved by 0.2% at most, and the shears' e by under 2%, but the one k-point splits tetragonal HfO2's two equal principal values by up to 6%.", "In 16 polar cells VASP, along our DFT code's patterns of shifts, differed on average by 2.9% in the ions' part of ε33, 3.7% in e33 and 0.6% in C33.", "In 3 doped hafnias, the standard deviation between two or three quasi-random arrangements was 0 to 2% in the monoclinic phase's mean static permittivity, 1 to 5% in the polar one's, 18 to 39% in the tetragonal one's and 7 to 43% in e33.", "In 5 doped zirconias, the standard deviation between two or three quasi-random arrangements was 0 to 1% in the monoclinic phase's mean static permittivity, 1 to 10% in the polar one's, 2 to 7% in the tetragonal one's and 3 to 32% in e33."], "doubts": ["Some of these results are doubtful; see the notes after them."], "phases": {"polar orthorhombic (Pca2₁)": {"mean_static_permittivity": {"r²SCAN+rVV10": 32.2, "r²SCAN": 33.2, "PBEsol": 32.8, "HSE06": 31.4}, "static_permittivity_11_22_33": {"r²SCAN+rVV10": [23.0, 30.0, 43.5], "r²SCAN": [23.5, 31.6, 44.5], "PBEsol": [24.5, 31.9, 42.1], "HSE06": [22.8, 30.3, 41.2]}, "mean_optical_permittivity": {"r²SCAN+rVV10": 4.92, "r²SCAN": 4.9, "PBEsol": 5.37, "HSE06": 4.57}, "e33_C_per_m2": {"r²SCAN+rVV10": 0.31, "r²SCAN": 0.23, "PBEsol": 0.24, "HSE06": 0.19}, "e31_C_per_m2": {"r²SCAN+rVV10": 1.44, "r²SCAN": 1.09, "PBEsol": 1.17, "HSE06": 0.91}, "e32_C_per_m2": {"r²SCAN+rVV10": -1.01, "r²SCAN": -1.22, "PBEsol": -0.88, "HSE06": -1.17}, "e15_C_per_m2": {"r²SCAN+rVV10": 0.23, "r²SCAN": 0.16, "PBEsol": 0.2, "HSE06": 0.14}, "e24_C_per_m2": {"r²SCAN+rVV10": 0.89, "r²SCAN": 0.89, "PBEsol": 0.89, "HSE06": 0.83}, "d33_pm_per_V": {"r²SCAN+rVV10": 0.9, "r²SCAN": 1.0, "PBEsol": 0.7, "HSE06": 0.9}, "d31_pm_per_V": {"r²SCAN+rVV10": 7.1, "r²SCAN": 5.9, "PBEsol": 5.8, "HSE06": 4.9}, "d32_pm_per_V": {"r²SCAN+rVV10": -5.2, "r²SCAN": -5.4, "PBEsol": -4.5, "HSE06": -4.7}, "d15_pm_per_V": {"r²SCAN+rVV10": 4.4, "r²SCAN": 3.2, "PBEsol": 3.8, "HSE06": 2.6}, "d24_pm_per_V": {"r²SCAN+rVV10": 12.8, "r²SCAN": 13.3, "PBEsol": 13.6, "HSE06": 12.1}, "d33f_pm_per_V": {"r²SCAN+rVV10": 1.02, "r²SCAN": 0.72, "PBEsol": 0.78, "HSE06": 0.58}, "C11_C22_C33_GPa": {"r²SCAN+rVV10": [321, 411, 406], "r²SCAN": [308, 402, 398], "PBEsol": [316, 395, 390], "HSE06": [309, 413, 407]}, "C23_C13_C12_GPa": {"r²SCAN+rVV10": [137, 109, 133], "r²SCAN": [133, 103, 127], "PBEsol": [133, 108, 129], "HSE06": [132, 100, 125]}, "C44_C55_C66_GPa": {"r²SCAN+rVV10": [69, 58, 82], "r²SCAN": [69, 56, 80], "PBEsol": [66, 56, 78], "HSE06": [72, 57, 81]}, "Hill_bulk_and_shear_moduli_GPa": {"r²SCAN+rVV10": [208, 87], "r²SCAN": [201, 86], "PBEsol": [203, 84], "HSE06": [202, 88]}, "gap_eV": {"r²SCAN+rVV10": 4.22, "r²SCAN": 4.22, "PBEsol": 3.72, "HSE06": 5.39}, "lattice_constants_A": {"r²SCAN+rVV10": [5.221, 5.091, 5.134], "r²SCAN": [5.239, 5.101, 5.146], "PBEsol": [5.206, 5.079, 5.121], "HSE06": [5.222, 5.085, 5.129]}, "no_value": {"LDA": "It relaxed to a structure nearer to the cubic phase. It ended 0.26 Å rms from the pure cubic phase, with 1 atom over 0.7 Å from its sites, and 15% of the way to the polar phase."}, "what_explains_them_in_r²SCAN+rVV10": {"volume_per_cation_site_A3": 34.11, "density_g_per_cm3": 5.794, "by_element": {"Ca": {"coordination": 6.9, "bond_A": 2.373, "bader_charge_e": 1.6, "mean_born_charge_e": 2.52, "shift_against_O_pm_per_MV_per_cm": 1.92, "shift_against_O_pm_per_percent_of_strain": -0.53}, "Zr": {"coordination": 6.6, "bond_A": 2.143, "bader_charge_e": 2.69, "mean_born_charge_e": 5.35, "shift_against_O_pm_per_MV_per_cm": 1.85, "shift_against_O_pm_per_percent_of_strain": 0.01}, "O": {"coordination": 3.4, "bond_A": 2.15, "bader_charge_e": -1.35, "mean_born_charge_e": -2.67}}, "largest_shear_stress_that_the_held_shape_leaves_GPa": 1.1, "anions'_mean_polar_shift_A": 0.177, "vacancies'_and_guest_anions'_sites": [{"what": "anion vacancy", "bonded_sites": ["Zr", "Zr", "Zr"], "nearest_dopant_A": 4.4, "nearest_vacancy_A": 5.8}, {"what": "anion vacancy", "bonded_sites": ["Ca", "Zr", "Zr"], "nearest_dopant_A": 2.0, "nearest_vacancy_A": 5.8}], "effective_polar_frequency_per_cm": 257, "ions'_part_of_the_permittivity_33": {"linear": 38.6, "between fields of ±1 MV/cm": 41.1}, "with_the_ions_clamped": {"e33_C_per_m2": 0.43, "C33_GPa": 440}, "ions'_part_of_e33_C_per_m2": {"linear": -0.11, "between strains of ±0.5%": -0.12}}}, "tetragonal (P4₂/nmc)": {"mean_static_permittivity": {"r²SCAN+rVV10": 43.2, "r²SCAN": 56.9, "PBEsol": 44.2, "LDA": 36.0, "HSE06": 33.5}, "static_permittivity's_principal_values": {"r²SCAN+rVV10": [24.1, 47.8, 57.5], "r²SCAN": [26.4, 47.6, 96.8], "PBEsol": [27.7, 40.9, 64.0], "LDA": [24.3, 38.9, 44.9], "HSE06": [25.2, 34.5, 40.8]}, "mean_optical_permittivity": {"r²SCAN+rVV10": 4.96, "r²SCAN": 4.93, "PBEsol": 5.41, "LDA": 5.44, "HSE06": 4.59}, "gap_eV": {"r²SCAN+rVV10": 4.48, "r²SCAN": 4.49, "PBEsol": 3.95, "LDA": 3.86, "HSE06": 5.64}, "lattice_constants_A": {"r²SCAN+rVV10": [5.112, 5.107, 5.171], "r²SCAN": [5.124, 5.12, 5.193], "PBEsol": [5.102, 5.098, 5.15], "LDA": [5.055, 5.046, 5.089], "HSE06": [5.112, 5.11, 5.167]}, "share_of_Hf_and_Zr_with_eight_bonds_of_those_that_vacancies_allow": {"r²SCAN+rVV10": 0.8, "r²SCAN": 0.58, "PBEsol": 0.62, "LDA": 0.98, "HSE06": 0.49}, "no_value": {"r²SCAN+rVV10": "It's unstable against some strain, so nothing that rests on its stiffness is given."}, "what_explains_them_in_r²SCAN+rVV10": {"volume_per_cation_site_A3": 33.74, "density_g_per_cm3": 5.857, "by_element": {"Ca": {"coordination": 7.1, "bond_A": 2.37, "bader_charge_e": 1.6, "mean_born_charge_e": 2.52, "shift_against_O_pm_per_MV_per_cm": 0.74}, "Zr": {"coordination": 6.7, "bond_A": 2.152, "bader_charge_e": 2.69, "mean_born_charge_e": 5.39, "shift_against_O_pm_per_MV_per_cm": 0.86}, "O": {"coordination": 3.4, "bond_A": 2.16, "bader_charge_e": -1.35, "mean_born_charge_e": -2.69}}, "largest_shear_stress_that_the_held_shape_leaves_GPa": 0.7, "anions'_mean_tetragonal_shift_along_a_b_c_A": [0.06, 0.01, 0.21], "vacancies'_and_guest_anions'_sites": [{"what": "anion vacancy", "bonded_sites": ["Ca", "Zr", "Zr", "Zr"], "nearest_dopant_A": 2.1, "nearest_vacancy_A": 5.7}, {"what": "anion vacancy", "bonded_sites": ["Zr", "Zr", "Zr", "Zr"], "nearest_dopant_A": 4.3, "nearest_vacancy_A": 5.7}], "effective_polar_frequency_per_cm": 218, "ions'_part_of_the_permittivity_33": {"linear": 20.6, "between fields of ±1 MV/cm": 21.1}}}, "monoclinic (P2₁/c)": {"mean_static_permittivity": {"r²SCAN+rVV10": 19.3, "r²SCAN": 19.7, "PBEsol": 20.1, "LDA": 18.9, "HSE06": 19.1}, "static_permittivity's_principal_values": {"r²SCAN+rVV10": [16.5, 20.1, 21.2], "r²SCAN": [16.9, 20.6, 21.8], "PBEsol": [17.2, 20.9, 22.2], "LDA": [16.2, 19.6, 20.8], "HSE06": [16.6, 19.8, 21.0]}, "mean_optical_permittivity": {"r²SCAN+rVV10": 4.73, "r²SCAN": 4.71, "PBEsol": 5.14, "LDA": 5.13, "HSE06": 4.39}, "Hill_bulk_and_shear_moduli_GPa": {"r²SCAN+rVV10": [197, 85]}, "gap_eV": {"r²SCAN+rVV10": 3.82, "r²SCAN": 3.89, "PBEsol": 3.43, "LDA": 3.38, "HSE06": 5.02}, "lattice_constants_A": {"r²SCAN+rVV10": [5.336, 5.166, 5.199], "r²SCAN": [5.356, 5.181, 5.205], "PBEsol": [5.323, 5.157, 5.191], "LDA": [5.276, 5.119, 5.155], "HSE06": [5.34, 5.173, 5.185]}, "what_explains_them_in_r²SCAN+rVV10": {"angles_deg": [90.0, 90.0, 98.7], "volume_per_cation_site_A3": 35.42, "density_g_per_cm3": 5.58, "by_element": {"Ca": {"coordination": 5.9, "bond_A": 2.265, "bader_charge_e": 1.57, "mean_born_charge_e": 2.48, "shift_against_O_pm_per_MV_per_cm": 0.53}, "Zr": {"coordination": 6.5, "bond_A": 2.136, "bader_charge_e": 2.68, "mean_born_charge_e": 5.24, "shift_against_O_pm_per_MV_per_cm": 0.59}, "O": {"coordination": 3.4, "bond_A": 2.142, "bader_charge_e": -1.35, "mean_born_charge_e": -2.61}}, "vacancies'_and_guest_anions'_sites": [{"what": "anion vacancy", "bonded_sites": ["Ca", "Zr", "Zr"], "nearest_dopant_A": 2.0, "nearest_vacancy_A": 6.2}, {"what": "anion vacancy", "bonded_sites": ["Ca", "Zr", "Zr"], "nearest_dopant_A": 2.0, "nearest_vacancy_A": 6.2}], "effective_polar_frequency_per_cm": 343, "ions'_part_of_the_permittivity_33": {"linear": 15.3, "between fields of ±1 MV/cm": 15.3}}}}, "changes": {"from": "ZrO2, stress-free", "the polar phase's mean static permittivity": {"r²SCAN+rVV10": 7.2, "r²SCAN": 7.4, "PBEsol": 6.4, "HSE06": 6.6, "methods_agree_on_the_sign": "yes"}, "the polar phase's e33, in C/m²": {"r²SCAN+rVV10": 1.97, "r²SCAN": 1.71, "PBEsol": 1.8, "HSE06": 1.6, "methods_agree_on_the_sign": "yes"}, "the polar phase's d33 with its plane clamped, in pm/V": {"r²SCAN+rVV10": 5.45, "r²SCAN": 4.62, "PBEsol": 5.07, "HSE06": 4.14, "methods_agree_on_the_sign": "yes"}, "the tetragonal phase's mean static permittivity": {"r²SCAN+rVV10": -5.5, "r²SCAN": 0.1, "PBEsol": -7.3, "LDA": -4.2, "HSE06": -18.8, "methods_agree_on_the_sign": "too close to tell"}, "the monoclinic phase's mean static permittivity": {"r²SCAN+rVV10": -0.5, "r²SCAN": -0.4, "PBEsol": -0.5, "LDA": -0.6, "HSE06": -0.1, "methods_agree_on_the_sign": "too close to tell"}}, "r²SCAN+rVV10_structure_of_the_polar_phase": {"cell_A": [[10.441, 0.0, 0.0], [0.0, 10.182, 0.0], [0.0, 0.0, 10.268]], "fractional_positions": {"Ca": "0.9919 0.9786 0.9825; 0.7594 0.5012 0.7561", "Zr": "0.9802 0.9944 0.5006; 0.9914 0.7483 0.7366; 0.0149 0.7541 0.2467; 0.9933 0.4789 0.0013; 0.9838 0.4905 0.5054; 0.0110 0.2553 0.7494; 0.0044 0.2657 0.2622; 0.7570 0.9942 0.7499; 0.7688 0.9926 0.2485; 0.7322 0.7584 0.0098; 0.7328 0.7618 0.5112; 0.7577 0.5048 0.2451; 0.7423 0.2524 0.0035; 0.7318 0.2570 0.4996; 0.4826 0.0001 0.0048; 0.4815 0.9913 0.5083; 0.4992 0.7600 0.7615; 0.5125 0.7575 0.2614; 0.5127 0.4960 0.0092; 0.5031 0.5021 0.4960; 0.5189 0.2660 0.7515; 0.5103 0.2523 0.2525; 0.2460 0.9897 0.7510; 0.2603 0.9881 0.2544; 0.2507 0.7540 0.0034; 0.2327 0.7556 0.5035; 0.2649 0.4918 0.7231; 0.2641 0.4932 0.2430; 0.2690 0.2626 0.9757; 0.2386 0.2514 0.4919", "O": "0.8435 0.8397 0.8631; 0.8774 0.8665 0.6220; 0.8595 0.8565 0.3750; 0.8799 0.8427 0.1277; 0.9530 0.5911 0.8424; 0.8556 0.6221 0.5899; 0.9231 0.5963 0.3281; 0.8315 0.5905 0.0711; 0.8835 0.3380 0.8861; 0.8880 0.3561 0.6216; 0.8605 0.3631 0.3783; 0.8863 0.3617 0.1337; 0.9225 0.0853 0.7991; 0.8101 0.0905 0.5675; 0.9284 0.0959 0.3298; 0.8377 0.1016 0.0885; 0.6029 0.8927 0.8789; 0.6231 0.8881 0.6314; 0.6108 0.8858 0.3820; 0.6331 0.8901 0.1289; 0.6092 0.6382 0.8846; 0.5856 0.6449 0.6184; 0.6623 0.6318 0.3763; 0.6051 0.6336 0.1337; 0.6193 0.3796 0.8835; 0.6324 0.3864 0.6178; 0.6094 0.3832 0.3690; 0.6417 0.3845 0.1256; 0.6708 0.1483 0.8370; 0.5668 0.1491 0.5877; 0.6744 0.1487 0.3300; 0.5747 0.1509 0.0864; 0.3563 0.8893 0.8834; 0.3745 0.8594 0.6313; 0.3611 0.8554 0.3799; 0.3911 0.8570 0.1274; 0.3349 0.6501 0.8298; 0.3423 0.6001 0.5691; 0.4230 0.5929 0.3270; 0.3472 0.5987 0.0838; 0.3811 0.3927 0.8644; 0.3843 0.3607 0.6185; 0.3581 0.3575 0.3652; 0.3950 0.3582 0.1163; 0.4060 0.1333 0.8541; 0.3163 0.0949 0.5907; 0.4210 0.0955 0.3416; 0.3120 0.0995 0.0911; 0.1196 0.8341 0.8631; 0.1237 0.8877 0.6210; 0.1099 0.8860 0.3747; 0.1431 0.8812 0.1263; 0.1070 0.6284 0.6181; 0.1747 0.6461 0.3430; 0.1005 0.6269 0.0921; 0.1341 0.3935 0.8641; 0.1359 0.3791 0.6136; 0.1105 0.3940 0.3691; 0.1365 0.3450 0.1147; 0.1548 0.1336 0.8601; 0.0728 0.1491 0.5791; 0.1700 0.1500 0.3249"}}, "notes_on_the_results": {"doubts": ["In every method the polar cell lies 42% of the way from the pure phase to the tetragonal phase, so its piezoelectric constants can be far from an undistorted one's.", "In r²SCAN, PBEsol and HSE06 the tetragonal cell has distorted with the cell's own period, and only 49 to 62% of the Hf and Zr that could have eight bonds keep them. That can halve its permittivity. The other methods are in a less distorted form.", "In r²SCAN+rVV10 the tetragonal cell would deform if it were wholly free, so its permittivity is only that of a held cell. The other methods weren't tested for that.", "The methods disagree widely on the tetragonal phase's mean static permittivity: from 33.5 to 56.9."]}, "run_times": ["one phase's search with PET-MAD, and its r²SCAN+rVV10 relaxations in our DFT code, 3 runs (94 atoms): 1,178 to 1,418 s each on 4 vCPUs (AMD EPYC).", "one phase's search with PET-MAD, and its r²SCAN+rVV10 relaxations in our DFT code, 3 runs (94 atoms): 2,084 to 2,587 s each on 8 vCPUs (AMD EPYC).", "r²SCAN+rVV10 relaxations and responses to fields and strains, for 3 phases, in our DFT code (94 atoms): 3,302 s on 8 vCPUs (AMD EPYC).", "the phases relaxed again in r²SCAN, in our DFT code, with steps from PET-MAD (94 atoms): 169 s on 4 vCPUs (AMD EPYC).", "r²SCAN relaxations and responses to fields and strains, for 3 phases, in our DFT code (94 atoms): 1,923 s on 8 vCPUs (AMD EPYC).", "the phases relaxed again in PBEsol, in our DFT code, with steps from PET-MAD (94 atoms): 146 s on 4 vCPUs (AMD EPYC).", "PBEsol relaxations and responses to fields and strains, for 3 phases, in our DFT code (94 atoms): 1,423 s on 8 vCPUs (AMD EPYC).", "the phases relaxed again in LDA, in our DFT code, with steps from PET-MAD (94 atoms): 275 s on 4 vCPUs (AMD EPYC).", "LDA relaxations and responses to fields and strains, for 2 phases, in our DFT code (94 atoms): 639 s on 8 vCPUs (AMD EPYC).", "HSE06 relaxations and responses to fields and strains, for 3 phases, in our DFT code (94 atoms): 327 s on one H200."]}